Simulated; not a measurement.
{"formula": "Mn2(SO4)(OH)2", "space_group": "C2/c", "property": "altermagnetism and spin splitting", "method": {"name": "r²SCAN+U (U = 1.7 eV on Mn)", "program": "dft", "known_error": "Its classing of a given order agreed with a second analysis for all 137 antiferromagnets in our tests, so it is as sure as the calculated order and structure."}, "notes": ["The remaining notes are on the crystal's structure and ground state.", "In our tests on oxides of divalent Mn or Ni, the gap in r²SCAN with a U was mostly too narrow, by up to 1.8 eV.", "r²SCAN+U can choose the wrong magnetic order, or give one to a crystal that really has none."], "structure": {"cell": {"a": 11.275, "b": 7.486, "c": 6.138, "beta": 115.2}, "sites": [["Mn", "8f", 0.2509, 0.0975, 0.3187], ["H", "8f", 0.0921, 0.3619, 0.1959], ["S", "4e", 0, 0.8136, 0.25], ["O", "8f", 0.0482, 0.2981, 0.6066], ["O", "8f", 0.1092, 0.0712, 0.9149], ["O", "8f", 0.1855, 0.3668, 0.298]], "relaxed_in": "r²SCAN+U (U = 1.7 eV on Mn)", "starting_structure": "a measured one from the Crystallography Open Database"}, "values": {"is_altermagnet": false, "largest_spin_moment_within_a_sphere_μB": 4.21, "best_other_order_less_best_altermagnet_meV_per_magnetic_atom": -1.1}, "ground_state": {"method": "r²SCAN+U", "program": "dft", "energy_above_hull_meV_per_atom": 0, "magnetic_order": "antiferromagnetic"}, "notes_on_the_results": {"notes": ["In the calculated order, spins are parallel out to 3.19 Å, and opposed in all of the Mn–Mn pairs at 3.40 Å and in all at 3.83 Å. The real crystal's pattern can be another.", "It isn't an altermagnet, since a translation takes one spin's atoms to the other's, which makes the two spins' bands the same at every k-point. Of the orders that were searched, the best altermagnet lies 1.1 meV per Mn higher. That compares the best order of each sort on the structure and k-points of the search's rougher runs, and so leaves out what each gains by relaxing."]}}